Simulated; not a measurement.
{"formula": "HgGa2TeS3", "space_group": "P1", "property": "effective masses", "method": {"name": "r²SCAN+rVV10 without spin–orbit coupling or phonons, as the bare bands' conductivity masses, averaged over each edge's carriers at 300 K", "program": "The DFT code and BoltzTraP2 26.3.1", "known_error": "In our tests against HSE06 with spin–orbit coupling, r²SCAN's mean masses were 8% off for the electrons of 12 semiconductors and 13% off for the holes of nine, which were mostly too light."}, "notes": ["A carrier's mass is the harmonic mean over directions.", "The distance to the next band is the least at one k-point, among the states within 0.1 eV of the edge.", "Spin–orbit coupling on its heavy atoms can change the masses markedly.", "The remaining notes are on the crystal's structure and ground state.", "The gap in r²SCAN+rVV10 is typically 20 to 30% too narrow, by our tests."], "values": {"electron_mass_mₑ": 0.2, "electron_masses_by_direction_mₑ": {"at 9° from [1−10]": 0.16, "at 7° from [11−1]": 0.19, "at 17° from [111]": 0.29}, "electron_density_of_states_mass_mₑ": 0.2, "effective_density_of_conduction_states_at_300_K_per_cm3": 2.2e+18, "conduction_bottom_at": "Γ", "distance_to_the_next_conduction_band_eV": 1.53, "hole_mass_mₑ": 0.67, "hole_masses_by_direction_mₑ": {"at 6° from [10−1]": 0.3, "at 3° from the normal to the ac plane": 1.2, "at 14° from [101]": 3.1}, "hole_density_of_states_mass_mₑ": 1.0, "effective_density_of_valence_states_at_300_K_per_cm3": 2.6e+19, "valence_top_at": "Γ", "distance_to_the_next_valence_band_eV": 0.17}, "structure": {"cell": {"a": 5.641, "b": 5.814, "c": 6.498, "alpha": 113.61, "beta": 113.58, "gamma": 92.32}, "sites": [["Hg", "1a", 0, 0, 0], ["Ga", "1a", 0.5015, 0.4827, 0.9919], ["Ga", "1a", 0.7597, 0.2672, 0.511], ["Te", "1a", 0.3874, 0.8505, 0.3039], ["S", "1a", 0.1259, 0.1492, 0.7278], ["S", "1a", 0.6049, 0.5872, 0.7299], ["S", "1a", 0.8544, 0.3882, 0.2528]], "relaxed_in": "r²SCAN+rVV10", "starting_structure": "a calculated one from the Open Quantum Materials Database"}, "ground_state": {"method": "r²SCAN+rVV10", "program": "dft", "energy_above_hull_meV_per_atom": 52, "magnetic_order": "none"}, "run_times": {"this_property": ["r²SCAN+rVV10 single point with band energies, 5 runs (7 atoms, 4×4×4 k-mesh): from 10 s (bands at 264 k-points) to 16 s (bands at 320 k-points) on 16 vCPUs, summing to 69 s.", "BoltzTraP2, band interpolation and Boltzmann transport (7 atoms, 4 bands, 702 irreducible k-points): 13 s on 4 vCPUs (Intel Xeon).", "Together these used 19 vCPU-minutes."]}}